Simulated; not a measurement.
{"formula": "CuCdZnF6", "space_group": "C2/c", "property": "magnetic ground state among collinear orders", "method": {"name": "r²SCAN+U (U = 3 eV on Cu)", "program": "dft", "known_error": "It can choose the wrong order, or give one to a crystal that really has none, and on three antiferromagnets of divalent Cu in our tests, r²SCAN with a U made the strongest coupling 1.3 to 1.9 times the measured one. Its competing phases and elements may have used any of our builds. Put on one zero, their energies agreed within 0.13 meV per atom in nine of ten, but about one magnetic run in fifty ended in another state."}, "notes": ["The moments are spins alone, and a site's is that within a sphere whose radius is about 0.4 of its atom's shortest bond.", "A label such as F3 counts that element's sites, in the structure's order.", "In our tests on five chlorides and bromides, the gap in r²SCAN with a U was up to 1.5 eV too narrow. We have tested no fluoride, whose gap may be several eV too narrow.", "With a U, an order of the d orbitals can distort a crystal far more than it really does."], "caution": "Some of these results are doubtful; see the notes after them.", "structure": {"cell": {"a": 5.143, "b": 9.289, "c": 9.514, "beta": 91.28}, "sites": [["Cu", "4e", 0, 0.3336, 0.25], ["Cd", "4a", 0, 0, 0], ["Zn", "4e", 0, 0.6628, 0.25], ["F", "8f", 0.1525, 0.4967, 0.6347], ["F", "8f", 0.176, 0.1744, 0.1313], ["F", "8f", 0.1861, 0.1745, 0.6411]], "relaxed_in": "r²SCAN+U (U = 3 eV on Cu)", "starting_structure": "a calculated one from the Alexandria database"}, "values": {"magnetic_order": "antiferromagnetic", "kind_of_order_is_decided_in_this_method": false, "net_moment_μB_per_formula_unit": 0.0, "site_moments_μB": {"Cu": [0.82, -0.82], "F3": [0.05, -0.05]}, "list_of_orders": [{"order": "spins opposed in all of the Cu–Cu pairs at 5.14 Å, all at 5.58 Å and 1/4 at 5.67 Å", "energy_meV_per_magnetic_atom": -0.2}, {"order": "the ground state's order (spins opposed in none of the Cu–Cu pairs at 5.14 Å, all at 5.58 Å and all at 5.67 Å)", "energy_meV_per_magnetic_atom": -0.2}, {"order": "spins opposed in all of the Cu–Cu pairs at 5.14 Å, half at 5.58 Å and 3/4 at 5.67 Å", "energy_meV_per_magnetic_atom": -0.2}, {"order": "spins opposed in all of the Cu–Cu pairs at 5.14 Å, half at 5.58 Å and 1/4 at 5.67 Å", "energy_meV_per_magnetic_atom": -0.1}, {"order": "parallel spins", "energy_meV_per_magnetic_atom": 0}]}, "ground_state": {"method": "r²SCAN+U", "program": "dft", "energy_above_hull_meV_per_atom": 34}, "notes_on_the_results": {"notes": ["By their coarse meshes of k-points, the list's energies can be several meV off.", "The lowest orders that were compared lie within 1 meV per magnetic atom of each other, so in this method the crystal would order only below about 10 K, if at all, unless other pairs of spins couple more strongly.", "The crystal's relaxation began in space group P-31c with 18 atoms in the primitive cell, and didn't keep that symmetry.", "The magnetic order is undecided, since the lowest states are too close to rank with confidence. One of them has a net moment of 1.0 μB per formula unit, and the values are for another. Spins are parallel out to 5.31 Å, and opposed in all of the Cu–Cu pairs at 5.58 Å and in all at 5.67 Å. The spins form alternating (001) layers, 4.8 Å apart.", "This is the lowest state found from 11 collinear starts. The list's distances and energies, per Cu, are from rougher runs with fewer k-points, on the structure relaxed from parallel spins. With the full k-points, and relaxed only where that promised a gain, this state lies 0.2 meV per Cu below parallel spins. Relaxing this order promised next to no gain, so its structure is the one to which the parallel start relaxed. The gap depends on the order: in r²SCAN+U and on the same k-points, another state, with a net moment of 1.0 μB per formula unit, has a gap that is 0.15 eV narrower. The list leaves out further states, from −0.1 up.", "The electrons with a U may settle in several states, and this is the lowest that a search found in this cell. The orbitals with a U have less symmetry than the starting structure, and the atoms were free to follow. A run that starts from free atoms' orbitals, with high parallel spins, ends instead in a metal. That lies 64 meV per atom above the lowest state that a search of the orbitals finds, with both on a starting guess that a learned potential had relaxed and DFT hadn't."]}}